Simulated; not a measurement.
{"formula": "CuCrO3", "space_group": "C2/m", "property": "magnetic ground state among collinear orders", "method": {"name": "r²SCAN+U (U = 1 eV on Cr)", "program": "dft", "known_error": "On oxides and halides with a U in our tests, it told rightly whether a magnet has a net moment or is an antiferromagnet in 158 of 184, missed measured ordered moments by 0.3 μB on average, and gave an order to 10 of 11 that really have none. Its competing phases and elements may have used any of our builds. Put on one zero, their energies agreed within 0.13 meV per atom in nine of ten, but about one magnetic run in fifty ended in another state."}, "notes": ["The moments are spins alone, and a site's is that within a sphere whose radius is about 0.4 of its atom's shortest bond.", "A label such as O3 counts that element's sites, in the structure's order.", "The polarisation is averaged over about 0.1 eV.", "r²SCAN binds monovalent Cu in oxides too weakly against divalent Cu and the metal, by about 0.1 eV for each Cu atom in our test against measurement. So it makes Cu₂O unstable against CuO and Cu, though the real one is stable."], "caution": "Some of these results are doubtful; see the notes after them.", "values": {"magnetic_order": "ferrimagnetic", "kind_of_order_is_decided_in_this_method": true, "net_moment_μB_per_formula_unit": 1.0, "magnetisation_T": 0.24, "site_moments_μB": {"Cu": -0.78, "Cr": 2.02, "O3": -0.38, "O1": -0.17, "O2": -0.15}, "spin_polarisation_at_fermi_level_percent": 100, "whole_band_gap_of_the_insulating_spin_eV": 3.39, "list_of_orders": [{"order": "spins opposed in none of the Cr–Cu pairs at 2.77 Å, all of the Cu–Cu pairs at 2.81 Å, none of the Cr–Cr pairs at 2.99 Å, all of the Cr–Cu pairs at 3.25 Å, all at 3.47 Å and all at 3.66 Å (0.6 μB on Cu)", "energy_meV_per_magnetic_atom": -93}, {"order": "spins opposed in none of the Cr–Cu pairs at 2.77 Å, all of the Cu–Cu pairs at 2.81 Å, all of the Cr–Cr pairs at 2.99 Å, all of the Cr–Cu pairs at 3.25 Å, all at 3.47 Å and all at 3.66 Å", "energy_meV_per_magnetic_atom": -87}, {"order": "the ground state's order (spins opposed in all of the Cr–Cu pairs at 2.77 Å, none of the Cu–Cu pairs at 2.81 Å, none of the Cr–Cr pairs at 2.99 Å, all of the Cr–Cu pairs at 3.25 Å, all at 3.47 Å and all at 3.66 Å)", "energy_meV_per_magnetic_atom": -86}, {"order": "parallel spins (0.6 μB on Cu)", "energy_meV_per_magnetic_atom": 0}]}, "structure": {"cell": {"a": 10.704, "b": 2.932, "c": 6.558, "beta": 107.02}, "sites": [["Cu", "4i", 0.1466, 0, 0.3391], ["Cr", "4i", 0.3538, 0, 0.1772], ["O", "4i", 0.0346, 0, 0.8009], ["O", "4i", 0.2893, 0, 0.8689], ["O", "4i", 0.3435, 0, 0.457]], "relaxed_in": "r²SCAN+U (U = 1 eV on Cr)", "starting_structure": "a calculated one from the Alexandria database"}, "ground_state": {"method": "r²SCAN+U", "program": "dft", "energy_above_hull_meV_per_atom": 72}, "notes_on_the_results": {"notes": ["By their coarse meshes of k-points, the list's energies can be several meV off.", "The crystal's relaxation moved far from the starting structure.", "The crystal's relaxation began in space group P-1 with 10 atoms in the primitive cell, and ended within 0.03 Å of the higher symmetry of space group C2/m.", "Another structure of this formula, one from Alexandria in space group R-3, lies 55 meV per atom below the crystal.", "Spins are opposed in all of the Cr–Cu pairs at 2.73 Å and in none of the Cr–Cr pairs at 2.93 Å.", "This is the lowest state found from 53 collinear starts. The list's distances and energies, per Cu or Cr atom, are from rougher runs with fewer k-points, on one structure from earlier in the search, far from the final one. With the two compared states relaxed and with the full k-points, this state lies 82 meV per Cu or Cr atom below parallel spins. The order that is lowest in the list ends 17.7 meV per Cu or Cr atom above this one. The list leaves out further states, from −50 up.", "This order's structure is far from that of the state with which it's compared, and no relaxation from it ended with parallel spins, so their difference needn't be a coupling of the spins.", "The electrons with a U may settle in several states, and this is the lowest that a search found in this cell.", "It is a half-metal, with its gap in the minority spin.", "The crystal comes out as a metal with its U, which suits insulators: a U favours moments, and an order of charges or orbitals that would open a gap can be missed."]}}